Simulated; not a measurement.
{"series": "Capture at the levels of H_i–H_i in α-Al₂O₃", "what_changes": "the charge", "about": "These values are gathered from the members' own records, and the series may have further members that aren't given here. A pair of members is compared in the methods that have both. The methods disagree on it if two put it in opposite orders, each by more than any stated margin, and it's otherwise too close to tell if one is within that margin. Signs are counted likewise. A percentage is null where the mean size is within the margin. Agreement between methods doesn't show that they're right.", "quantities": [{"quantity": "the level above the valence band, in eV", "methods_and_checks": ["DFT, in supercells of 120 to 224 sites, with the screened hybrid HSE06, r²SCAN with 1/ε∞ of exact exchange (DD-r²SCAN), the middle-range hybrid HISS and plain r²SCAN. Each has its own band edges and its own curves, along the line between the two charges' minima. A small v is a vacancy. HSE06's levels passed their lab check, missing 55 measured ones, mostly in Si, Ge and GaN, by 0.13 eV on average (10% of the gap), while HISS's and r²SCAN's failed it. HSE06's differences within a host missed by 0.14 eV, nearly their own mean size, its only three in oxides were about 0.4 eV too shallow, and no gate oxide or silicon nitride was checked."], "members": [{"member": "(+3/+2)", "note": "It's outside the gap in r²SCAN.", "HSE06": 0.21, "DD-r²SCAN": 1.28, "HISS": 0.73, "r²SCAN": -0.41}, {"member": "(+1/0)", "note": "+1 is never the stable charge. Its own record has further notes.", "HSE06": 1.92, "DD-r²SCAN": 2.95, "HISS": 2.45, "r²SCAN": 1.15}, {"member": "(-1/-2)", "note": "-1 is never the stable charge. Its own record has further notes.", "HSE06": 5.15, "DD-r²SCAN": 6.3, "HISS": 5.81, "r²SCAN": 4.42}], "agreement": {"margin": 0.03, "all methods": {"on_each_pair's_order": {"disagree": 0}}, "DD-r²SCAN against HSE06": {"on_each_member's_sign": {"disagree": 0}, "on_each_pair's_order": {"disagree": 0}, "mean_difference": 1.08, "mean_absolute_difference_as_percent_of_the_mean_size": 44.6, "mean_absolute_difference_in_changes_between_members_as_percent_of_their_mean_size": 2.4}, "HISS against HSE06": {"on_each_member's_sign": {"disagree": 0}, "on_each_pair's_order": {"disagree": 0}, "mean_difference": 0.57, "mean_absolute_difference_as_percent_of_the_mean_size": 23.5, "mean_absolute_difference_in_changes_between_members_as_percent_of_their_mean_size": 2.8}, "r²SCAN against HSE06": {"on_each_pair's_order": {"disagree": 0}, "mean_difference": -0.707, "mean_absolute_difference_as_percent_of_the_mean_size": 29.1}}}, {"quantity": "the mean of the two charges' relaxation energies, in eV", "methods_and_checks": ["DFT, in supercells of 120 to 224 sites, with the screened hybrid HSE06, r²SCAN with 1/ε∞ of exact exchange (DD-r²SCAN), the middle-range hybrid HISS and plain r²SCAN. Each has its own band edges and its own curves, along the line between the two charges' minima. A small v is a vacancy. These missed their lab check: 20 in HSE06, mostly in GaN, were too large by 0.17 eV on average (53% of their mean), as an offset and not a factor, though changes within a host were good to 28%."], "members": [{"member": "(+3/+2)", "note": "HSE06's and r²SCAN's rest on an extended curve.", "HSE06": 1.41, "DD-r²SCAN": 1.65, "HISS": 1.64}, {"member": "(+1/0)", "note": "+1 is never the stable charge. Its own record has further notes. r²SCAN's rests on an extended curve.", "HSE06": 2.86, "DD-r²SCAN": 3.25, "HISS": 3.27, "r²SCAN": 2.68}, {"member": "(-1/-2)", "note": "-1 is never the stable charge. Its own record has further notes.", "HSE06": 2.32, "DD-r²SCAN": 2.65, "HISS": 2.64, "r²SCAN": 2.16}]}, {"quantity": "the classical barrier to capturing an electron, in eV, where the level is in the gap and the curves give one under 2.5", "methods_and_checks": ["DFT, in supercells of 120 to 224 sites, with the screened hybrid HSE06, r²SCAN with 1/ε∞ of exact exchange (DD-r²SCAN), the middle-range hybrid HISS and plain r²SCAN. Each has its own band edges and its own curves, along the line between the two charges' minima. A small v is a vacancy. These missed their lab check: half of 16 in HSE06 were 0.12 to 2.3 eV where the measured activation energy is under 0.09, so a high one doesn't show that the real capture is slow."], "members": [{"member": "(+3/+2)", "note": "HSE06's is over 2.5."}, {"member": "(+1/0)", "note": "+1 is never the stable charge. Its own record has further notes."}, {"member": "(-1/-2)", "note": "-1 is never the stable charge. Its own record has further notes.", "HSE06": 0.04, "r²SCAN": 0.02}]}, {"quantity": "the classical barrier to capturing a hole, in eV, where the level is in the gap and the curves give one under 2.5", "methods_and_checks": ["DFT, in supercells of 120 to 224 sites, with the screened hybrid HSE06, r²SCAN with 1/ε∞ of exact exchange (DD-r²SCAN), the middle-range hybrid HISS and plain r²SCAN. Each has its own band edges and its own curves, along the line between the two charges' minima. A small v is a vacancy. These missed their lab check: half of 16 in HSE06 were 0.12 to 2.3 eV where the measured activation energy is under 0.09, so a high one doesn't show that the real capture is slow."], "members": [{"member": "(+3/+2)", "DD-r²SCAN": 0.02}, {"member": "(+1/0)", "note": "+1 is never the stable charge. Its own record has further notes. HISS's and r²SCAN's rest on an extended curve.", "HSE06": 0.0, "HISS": 0.02, "r²SCAN": 0.09}, {"member": "(-1/-2)", "note": "-1 is never the stable charge. Its own record has further notes. HSE06's, DD-r²SCAN's and HISS's rest on an extended curve."}]}]}